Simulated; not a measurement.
{"formula": "BaCaMgSbP", "space_group": "Cmc2_1", "property": "phonon spectrum", "method": {"name": "harmonic phonons by finite displacements in r²SCAN+rVV10", "program": "The DFT code for the forces and phonopy 4.13 for the interpolation, with our own scripts for the force constants and sums", "known_error": "In our tests of r²SCAN on insulators without moments, the highest optical frequency at Γ, without any longitudinal shift, was typically 1.3% from the measured one (91 crystals) and the entropy at 298 K 1.2% (62), with nine in ten within about 6 and 4%, but one soft polar mode was 30% too low."}, "notes": ["The force constants are from frozen waves at 6 distinct wavevectors, on a superlattice that is at least 9 Å across.", "The LO–TO splitting is from Born charges and ε∞ found by perturbation theory with r²SCAN.", "The optical frequencies at Γ are without the shift of the longitudinal modes.", "On a superlattice under 10 Å across the displacements may be off by 5% or more, since it has few of the long waves on which they rest.", "The sums over the modes are given whether or not the crystal survives to each temperature, and leave out anharmonicity and thermal expansion.", "An instability between the calculated wavevectors could be missed, as could a weak one to a uniform strain.", "The Debye temperature is that of a Debye spectrum with the same mean frequency, and can lie far from the usual one, which rests on the sound waves.", "The dispersion's lines are in the reciprocal axes of the conventional cell, and run from Γ up to the wave that doubles the primitive cell. A point with * is interpolated, which is least sure for the lowest branches, and can make a real mode imaginary. At ζ = 0 the longitudinal modes have their shift for that direction. On a superlattice under 10 Å across, a low mode with * can be off by half or more, as one was in our test of HfVGe.", "Wavevectors q are in the reciprocal axes of the conventional cell. After ≡ comes the shortest equivalent one.", "The values leave out spin–orbit coupling.", "The remaining notes are on the crystal's structure and ground state.", "Without spin–orbit coupling, a narrow gap in r²SCAN+rVV10 of a compound of Sb, Te, Hg or Tl can be too wide as well as too narrow."], "values": {"has_imaginary_modes": false, "highest_frequency_cm-1": 332, "optical_frequencies_at_gamma_cm-1": [46, 71, 83, 84, 88, 102, 102, 104, 115, 137, 140, 148, 159, 162, 164, 167, 169, 188, 189, 211, 236, 242, 249, 274, 292, 299, 300], "highest_longitudinal_frequency_at_gamma_cm-1": 332, "frequencies_at_zone_boundary_cm-1": {"q = (0, 0, 1/2)": [34, 34, 54, 54, 62, 62, 92, 92, 94, 94, 113, 113, 140, 140, 142, 142, 163, 163, 179, 179, 187, 187, 226, 226, 267, 267, 287, 287, 300, 300], "q = (1, 0, 0) ≡ (0, 1, 0)": [36, 44, 54, 57, 65, 76, 83, 87, 95, 101, 106, 113, 138, 138, 154, 158, 162, 165, 168, 183, 183, 187, 214, 237, 241, 250, 298, 299, 300, 301], "q = (1, 0, 1/2) ≡ (0, 1, 1/2)": [41, 41, 65, 65, 78, 78, 84, 84, 88, 88, 111, 111, 141, 141, 148, 148, 159, 159, 179, 179, 189, 189, 223, 223, 249, 249, 299, 299, 302, 302], "q = (1/2, 1/2, 1/2)": [44, 44, 80, 80, 87, 87, 90, 90, 101, 101, 113, 113, 135, 135, 161, 161, 163, 163, 186, 186, 217, 217, 238, 238, 245, 245, 284, 284, 287, 287], "q = (1/2, 1/2, 0)": [60, 62, 76, 82, 83, 89, 93, 97, 98, 109, 114, 116, 125, 136, 149, 153, 170, 173, 175, 193, 206, 225, 231, 234, 234, 247, 274, 281, 291, 302]}, "dispersion_cm-1": {"(ζ, 0, 0)": {"ζ = 0": [0, 0, 0, 46, 71, 83, 88, 88, 101, 102, 104, 115, 137, 141, 148, 159, 162, 164, 167, 169, 189, 209, 211, 236, 242, 249, 274, 292, 299, 332], "ζ = 1/2*": [60, 62, 78, 78, 87, 87, 93, 97, 98, 108, 115, 115, 126, 136, 149, 153, 170, 173, 175, 193, 206, 225, 231, 232, 236, 247, 274, 279, 294, 301], "ζ = 1": [36, 44, 54, 57, 65, 76, 83, 87, 95, 101, 106, 113, 138, 138, 154, 158, 162, 165, 168, 183, 183, 187, 214, 237, 241, 250, 298, 299, 300, 301]}, "(0, ζ, 0)": {"ζ = 0": [0, 0, 0, 46, 71, 83, 84, 88, 101, 102, 104, 131, 137, 140, 148, 161, 162, 164, 167, 169, 188, 196, 211, 236, 247, 253, 292, 299, 300, 301], "ζ = 1/2*": [21, 30, 36, 57, 70, 73, 79, 91, 100, 101, 108, 121, 138, 138, 151, 159, 162, 165, 169, 172, 187, 192, 212, 238, 242, 252, 295, 299, 300, 301], "ζ = 1": [36, 44, 54, 57, 65, 76, 83, 87, 95, 101, 106, 113, 138, 138, 154, 158, 162, 165, 168, 183, 183, 187, 214, 237, 241, 250, 298, 299, 300, 301]}, "(0, 0, ζ)": {"ζ = 0": [0, 0, 0, 50, 71, 83, 84, 89, 101, 102, 104, 115, 137, 140, 148, 159, 162, 166, 169, 178, 188, 189, 215, 242, 249, 274, 276, 292, 299, 300], "ζ = 1/4*": [22, 30, 33, 51, 67, 73, 86, 86, 99, 103, 107, 116, 137, 140, 143, 153, 163, 165, 169, 183, 186, 189, 218, 235, 257, 273, 279, 291, 299, 300], "ζ = 1/2": [34, 34, 54, 54, 62, 62, 92, 92, 94, 94, 113, 113, 140, 140, 142, 142, 163, 163, 179, 179, 187, 187, 226, 226, 267, 267, 287, 287, 300, 300]}}, "density_of_states": {"bin_width_cm-1": 20, "percent_of_modes": [0, 2, 6, 8, 13, 11, 6, 7, 9, 8, 4, 7, 6, 4, 5, 5, 0]}, "mean_frequency_cm-1": 159, "mean_frequency_by_element_cm-1": {"Ba": 83, "Ca": 165, "Mg": 230, "Sb": 104, "P": 214}, "debye_temperature_of_the_mean_frequency_K": 306, "widest_gap_cm-1": 0, "zero_point_energy_meV_per_atom": 29.6, "vibrational_free_energy_meV_per_atom": {"50 K": 29, "100 K": 24, "200 K": 3, "298 K": -29, "600 K": -169, "1000 K": -416}, "vibrational_entropy_J_per_K_mol_atoms": {"50 K": 4.5, "100 K": 13.0, "200 K": 26.6, "298 K": 35.7, "600 K": 52.6, "1000 K": 65.2}, "isochoric_heat_capacity_J_per_K_mol_atoms": {"50 K": 8.3, "100 K": 16.3, "200 K": 22.0, "298 K": 23.5, "600 K": 24.6, "1000 K": 24.8}, "isochoric_specific_heat_at_298_K_J_per_g_K": 0.332, "mean_on_site_force_constant_N_per_m": {"Ba": 66, "Ca": 70, "Mg": 81, "Sb": 89, "P": 92}, "rms_displacement_along_one_axis_at_298_K_Å": {"Ba": 0.114, "Ca": 0.107, "Mg": 0.104, "Sb": 0.096, "P": 0.105}, "rms_displacement_along_one_axis_at_0_K_Å": {"Ba": 0.042, "Ca": 0.054, "Mg": 0.059, "Sb": 0.039, "P": 0.055}, "rms_displacement_by_axis_at_298_K_Å": {"Ba": {"a": 0.098, "b": 0.109, "c": 0.132}, "Ca": {"a": 0.1, "b": 0.121, "c": 0.1}, "Mg": {"a": 0.098, "b": 0.099, "c": 0.115}, "Sb": {"a": 0.092, "b": 0.098, "c": 0.098}, "P": {"a": 0.087, "b": 0.103, "c": 0.122}}}, "structure": {"cell": {"a": 4.514, "b": 17.364, "c": 7.668}, "sites": [["Ba", "4a", 0, 0.2166, 0], ["Ca", "4a", 0, 0.0333, 0.3654], ["Mg", "4a", 0, 0.4073, 0.1951], ["Sb", "4a", 0, 0.4344, 0.5741], ["P", "4a", 0, 0.1574, 0.6087]], "relaxed_in": "r²SCAN+rVV10", "starting_structure": "a calculated one from the Open Quantum Materials Database"}, "ground_state": {"method": "r²SCAN+rVV10", "program": "dft", "energy_above_hull_meV_per_atom": 21, "magnetic_order": "none"}, "notes_on_the_results": {"notes": ["The zone's boundary is listed only where a wave doubles the cell. The softest mode there has 56% of its kinetic energy on Ba and 28% on Sb. Ba moves furthest.", "The spectrum has no gap wider than 6 cm⁻¹."]}, "run_times": {"this_property": ["r²SCAN+rVV10 single point (10 atoms, 80 k-points): 23 s on 4 vCPUs (AMD EPYC).", "r²SCAN+rVV10 single point, 80 runs: from 6 s (10 atoms, 80 k-points) to 21 s (20 atoms, 40 k-points) on 16 vCPUs (AMD EPYC), summing to 19 min.", "r²SCAN DFPT permittivity and Born charges with their ground state (10 atoms, 80 k-points, 270-point k-mesh for the density and further k-points of its own for the field's response): 75 s on 16 vCPUs (AMD EPYC).", "phonopy, phonon spectrum and thermal properties from given force constants (10 atoms): 3 s on 4 vCPUs (AMD EPYC).", "phonopy, phonon density of states from given force constants (10 atoms): 2 s on 4 vCPUs (AMD EPYC).", "phonopy, phonon dispersion from given force constants (10 atoms): 2 s on 4 vCPUs (AMD EPYC).", "Together these used 5.4 vCPU-hours."]}}